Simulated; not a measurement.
{"formula": "RhPdSn4", "space_group": "P4/mmm", "property": "optical response and colour of a metal", "method": {"name": "r²SCAN", "program": "dft", "known_error": "In our tests on 21 metals, its reflectance near 633 nm missed the measured one by 4 percentage points in the median, but by 19 to 28 in copper, TiN and AuAl₂, and in an earlier test by 38 in VN."}, "notes": ["The spectrum is that of independent particles, without local fields or spin–orbit coupling. The free electrons' damping isn't calculated, but taken as 0.1 eV. The transitions between bands are smeared by 0.1 eV, and their lifetimes, which would smooth peaks and dips, are left out.", "A reflectance is a flat surface's at normal incidence, and the colour is that of its mirror reflection in daylight. They and ε are means over polarisations. The film is free-standing and has that mean ε, and the sunlight is AM1.5G. The sphere is far smaller than the wavelength, and a value for a range is a mean over photon energy.", "The lowest plasmon is taken as the first energy at which ε₁ rises through zero with an ε₂ under 2, or under 5 if that zero is sharp. The strongest peak of energy loss can lie far higher. Over 8 eV ε₁ often grazes zero, so the plasmon can be many eV wide, and another zero could have counted. Its energy hasn't been tested against measurement."], "values": {"unscreened_plasma_energy_of_free_electrons_eV": 5.8, "least_unscreened_plasma_energy_over_polarisations_eV": 5.58, "polarisation_of_plasmon_and_onset": "none, as they are those of the mean ε", "lowest_plasmon_eV": 14.53, "interband_onset_eV": null, "reflectance_percent": {"450 nm": 55, "550 nm": 56, "633 nm": 57, "650 nm": 57}, "permittivity_at_633_nm": {"ε1": -0.46, "ε2": 24}, "interband_ε2": {"0.5 eV": 24, "0.75 eV": 14, "1 eV": 15, "1.25 eV": 18, "1.5 eV": 21, "2 eV": 23, "3 eV": 14, "5 eV": 7.7}, "plasmonic_quality_−ε1/ε2_at_633_nm": 0.02, "colour_CIELAB": {"L*": 80, "a*": -1, "b*": 1, "C*": 2}, "sunlight_absorbed_by_an_opaque_piece_percent": 39, "daylight_through_a_10_nm_film_percent": 20, "width_of_hyperbolic_range_eV": 0.0, "absorption_of_a_small_sphere_in_water_um2_per_um3": {"400 to 700 nm": 15, "700 to 1350 nm": 6.3}, "mean_interband_ε2_from_800_to_2500_nm": 17}, "structure": {"cell": {"a": 4.529, "c": 6.402}, "sites": [["Rh", "1a", 0, 0, 0], ["Pd", "1d", 0.5, 0.5, 0.5], ["Sn", "4i", 0, 0.5, 0.2458]], "relaxed_in": "r²SCAN", "starting_structure": "a calculated one from the Alexandria database"}, "ground_state": {"method": "r²SCAN", "program": "dft", "energy_above_hull_meV_per_atom": 0, "magnetic_order": "none"}, "notes_on_the_results": {"notes": ["The free electrons' plasma energy is 5.80 eV (5.9 across c and 5.6 along c). The mean ε₁ first rises through zero at 1.35 eV, but with an ε₂ of 20 that is too damped to count as a plasmon. The lowest zero that is sharp, or has little loss, is the plasmon at 14.53 eV.", "Up to 8 eV, the mean ε₂ of the transitions between bands has a local peak of 24 at 1.8 eV. It is already over 1 at 0.3 eV, the lowest energy that is looked at, so no onset is given. A clear window, in which it stays under 1 just above the plasmon, is looked for only where the plasmon lies under 5 eV.", "The absorption of a small sphere of it in water has no strong, clear peak between 0.5 and 5 eV, but rises to 67 μm² per μm³ by 5 eV. The sphere's plasmon needs ε₁ near −3.5 and a small ε₂."]}, "run_times": {"this_property": ["r²SCAN single point with independent-particle optics (6 atoms, 490 k-points, 245-point k-mesh for the optics, 96 bands, k·p interpolation between the k-points): 56 s on 4 vCPUs (AMD EPYC)."]}}